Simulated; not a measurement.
{"what": "The passage of one Ir atom through monolayer 1H-MoSe₂ with O in place of one Se of the upper face.", "series": ["Metals through monolayer 1H-MoSe₂ with O in place of one Se of the upper face (the metal changes)", "Ir through openings in monolayer 1H-MoSe₂ (the opening changes)", "Ir through sheets with O in place of one chalcogen of the upper face (the sheet changes)"], "method": "Plane-wave PAW DFT in our DFT code, with a smooth cutoff about 570 eV, Gaussian smearing of 0.01 eV, a dipole correction and a search for lower electronic states at each minimum and top. Structures, and every value that names no other method, are from r²SCAN+rVV10 on Γ alone, at its own lattice constant. The values of HSE06+rVV10, rev-vdW-DF2, RPBE are single points at those structures, and not their own minima or saddles. HSE06's rVV10 has our DFT code's own fitted damping. RPBE has no dispersion. Each value under energies includes the change that r²SCAN+rVV10 gave on a Γ-centred 3×3 k-mesh. The periodic cell is neutral, with one guest, and the sheet free-standing, with no substrate, metal film or field. Energies are static, with no zero-point or thermal terms, and with collinear spin and no spin–orbit coupling.", "search": "The learned potential PET-MAD-S 1.6 proposed the structures: it dropped the atom on up to ten spots of each face (or of one, where they're alike) and put it at 16 random places in the sheet, all within 2.5 Å of the defect's middle, and relaxed 14 ways through, of which 3 had their minima relaxed in DFT. The minima and tops given here were then relaxed in r²SCAN+rVV10, with every atom free and the cell fixed, the tops by a climbing elastic band. The atom was also dropped into the widest channel, and straight over the potential's best landing, in r²SCAN+rVV10 itself. The path is the lowest over all those hops, which may be joined through copies by symmetry. Hops that looked far lower than the highest weren't climbed. No search was made for a path on which one of the sheet's atoms goes on in the guest's place, so a lower route may exist. Bands were split at their relaxed dips, which then count as stops.", "lab_check": "The barriers are unchecked, as we found no measured one for a metal's passage through a known opening. Against related measurements, mostly on supported sheets or bulk crystals, r²SCAN+rVV10 missed two of our marks. Taking a top under the free atom's energy plus 0.3 eV as passable, it gave 4 of 5 reported outcomes (3 of them inferred with DFT's help), but not the only one that was blocked, Au at bilayer silica. For K on graphene it gave a binding 46% (0.46 eV) stronger, and a height just over 7% lower, than those on graphite, against marks of 25% and 7%. It met our marks on 6 bond lengths in graphene's holes (1.2% off on average; 4 are EXAFS fits of N-doped carbon powders) and on adatoms' sites and magnetism (5 of 6 right, but not Co's site).", "known_errors": "The search can miss a lower path or minimum. A second one, with other random starts and twice the effort, moved 5 of 58 random cases' barriers by over 0.1 eV: one down by 0.4 eV (53%), and four up by 8 to 14%. Another learned potential led DFT to a barrier over 0.1 eV lower in 2 of 27 (by 4 to 5%), and to such a deeper minimum in 1 of 28 (by 7% of its binding). Cells about twice as large moved 10 barriers by 0.05 eV on average (1.5% of their mean, but 45% of the smallest), and their binding energies by up to 7%, though the cases that depend most on the k-mesh weren't among them. In 4 cases VASP, on the same structures, differed by up to 0.02 eV in the barrier (at most 8%) and up to 0.13 eV in the binding energy (29% of that one).", "definitions": "A minimum counts if the guest has pulled none of the sheet's atoms from its place and lies within 3.3 Å of the defect's axis, or else only where no other was found. A landing is the lowest such one that an atom dropped from that side relaxed into, which can lie within the sheet, or at which the proposed paths stopped at over 2.2 Å from the middle on that side, if the way from there has the same top. A barrier is the path's top over that landing, so it leaves out the energy to get away again afterwards. The binding energy is the free atom's and the empty sheet's, less that of the deepest minimum that counts, which needn't lie on the path. A height is over the sheet's middle plane, as that lies about the atom. The solid metal is fcc Ir. Where the atom slides on from such a landing, over humps of under 0.1 eV, to a minimum that still lies over 0.2 Å on its side, that is the landing instead.", "empty_sheet": {"cell": "Mo27Se53O1", "unstrained_lattice_constant_A": 3.304, "faces_are_alike": false, "widest_straight_channel_radius_to_the_nuclei_A": 1.83, "cell_moment_muB": {"r²SCAN+rVV10": 0.0, "HSE06+rVV10": 0.0, "rev-vdW-DF2": 0.0, "RPBE": 0.0}, "highest_filled_and_lowest_empty_level_from_the_upper_vacuum_eV": {"r²SCAN+rVV10": [-5.63, -4.09], "HSE06+rVV10": [-5.86, -3.95]}, "about": "This is the lowest form that was found from starts near the plain cut. One whose atoms have hopped to other sites could be lower.", "largest_move_as_the_opening_relaxed_A": 0.25}, "free_atom_moment_muB": {"r²SCAN+rVV10": 3.0, "HSE06+rVV10": 3.0, "rev-vdW-DF2": 3.0, "RPBE": 3.0}, "outcome": "From above the atom can stop at a height of 2.3 Å, but a way that never rises more than 0.1 eV above that leads on to a minimum that is 0.62 eV lower, in r²SCAN+rVV10 on the coarser k-mesh. So that minimum is taken as the landing. A trap lies on the path, out of which the atom has to climb about 1.6 eV in r²SCAN+rVV10, more than the barrier from above. On the way from below the atom meets a trap, out of which it has to climb about 1.4 eV in r²SCAN+rVV10, more than the barrier from that side.", "energies": {"barrier_from_above_eV": {"r²SCAN+rVV10": 1.36, "HSE06+rVV10": 1.19, "rev-vdW-DF2": 1.34, "RPBE": 1.33}, "barrier_from_below_eV": {"r²SCAN+rVV10": 1.07, "HSE06+rVV10": 0.81, "rev-vdW-DF2": 1.11, "RPBE": 1.45}, "binding_energy_eV": {"r²SCAN+rVV10": 3.49, "HSE06+rVV10": 3.44, "rev-vdW-DF2": 3.69, "RPBE": 2.47}, "top_over_the_free_atom_eV": {"r²SCAN+rVV10": -1.89, "HSE06+rVV10": -2.03, "rev-vdW-DF2": -2.11, "RPBE": -0.82}, "top_over_the_deepest_minimum_eV": {"r²SCAN+rVV10": 1.6, "HSE06+rVV10": 1.41, "rev-vdW-DF2": 1.58, "RPBE": 1.65}, "deepest_minimum_over_the_solid_metal_eV": {"r²SCAN+rVV10": 4.1}, "top_over_the_solid_metal_eV": {"r²SCAN+rVV10": 5.69}, "deepest_minimum_over_an_adatom_on_the_perfect_sheet_eV": {"r²SCAN+rVV10": -0.59, "HSE06+rVV10": -0.63, "rev-vdW-DF2": -0.53, "RPBE": -0.28}, "top_over_an_adatom_on_the_perfect_sheet_eV": {"r²SCAN+rVV10": 1.01, "HSE06+rVV10": 0.78, "rev-vdW-DF2": 1.05, "RPBE": 1.37}}, "agreement": {"barrier_from_above": "The 4 functionals span 0.17 eV (13% of r²SCAN+rVV10's value), and agree on the sign.", "binding_energy": "The 4 functionals span 1.22 eV (35% of r²SCAN+rVV10's value), and agree on the sign.", "top_over_the_free_atom": "The 4 functionals span 1.29 eV (68% of r²SCAN+rVV10's value), and agree on the sign."}, "landing_from_above": {"height_A": 1.29, "nearest_neighbours_A": {"O": [1.95], "Mo": [2.23, 2.66, 2.87], "Se": [2.4, 2.66]}, "guest_hirshfeld_moment_muB": 0.28, "guest_bader_charge_e": -0.01, "sheet_bonds_opened": ["Mo–O from 2.06 to 3.22 Å", "Mo–Se from 2.54 to 3.20 Å"], "largest_move_of_a_sheet_atom_A": 0.77, "cell_moment_muB": {"r²SCAN+rVV10": 1.0, "HSE06+rVV10": 1.0, "rev-vdW-DF2": 1.0, "RPBE": 1.0}, "highest_filled_and_lowest_empty_level_from_the_upper_vacuum_eV": {"r²SCAN+rVV10": [-5.04, -4.5], "HSE06+rVV10": [-5.35, -4.33]}}, "landing_from_below": {"height_A": -2.71, "nearest_neighbours_A": {"Se": [2.33, 2.34, 2.34], "Mo": [2.71]}, "guest_hirshfeld_moment_muB": 0.53, "guest_bader_charge_e": -0.08, "largest_move_of_a_sheet_atom_A": 0.3, "cell_moment_muB": {"r²SCAN+rVV10": 1.0, "HSE06+rVV10": 1.0, "rev-vdW-DF2": 1.0, "RPBE": 1.0}, "highest_filled_and_lowest_empty_level_from_the_upper_vacuum_eV": {"r²SCAN+rVV10": [-5.23, -4.84], "HSE06+rVV10": [-5.53, -4.52]}}, "deepest_minimum": {"height_A": 1.3, "nearest_neighbours_A": {"Mo": [2.23, 2.8, 2.8], "Se": [2.34, 2.34, 2.73]}, "guest_hirshfeld_moment_muB": 0.26, "guest_bader_charge_e": -0.34, "sheet_bonds_opened": ["Mo–Se from 2.54 to 3.49 Å", "Mo–Se from 2.54 to 3.49 Å"], "largest_move_of_a_sheet_atom_A": 0.85, "cell_moment_muB": {"r²SCAN+rVV10": 1.0, "HSE06+rVV10": 1.0, "rev-vdW-DF2": 1.0, "RPBE": 1.0}, "highest_filled_and_lowest_empty_level_from_the_upper_vacuum_eV": {"r²SCAN+rVV10": [-5.31, -4.71], "HSE06+rVV10": [-5.65, -4.54]}}, "top_of_the_path": {"height_A": 0.76, "nearest_neighbours_A": {"Mo": [2.35, 2.63, 2.65], "Se": [2.39, 2.41, 2.48, 2.63]}, "guest_hirshfeld_moment_muB": 0.0, "guest_bader_charge_e": -0.25, "sheet_bonds_opened": ["Mo–Se from 2.54 to 4.13 Å"], "largest_move_of_a_sheet_atom_A": 0.88, "cell_moment_muB": {"r²SCAN+rVV10": 1.0, "HSE06+rVV10": 1.0, "rev-vdW-DF2": 1.0, "RPBE": 1.0}, "highest_filled_and_lowest_empty_level_from_the_upper_vacuum_eV": {"r²SCAN+rVV10": [-5.14, -4.72], "HSE06+rVV10": [-5.44, -4.59]}, "energy_of_bending_the_sheet_alone_eV": 5.81}, "path": {"about": "From above to below, in r²SCAN+rVV10, without the finer mesh. Energies count from the landing from above, and the images' include the smearing's entropy.", "steps": [{"minimum_eV": 0.0, "height_A": 1.29, "nearest_neighbours_A": {"O": [1.95], "Mo": [2.23, 2.66, 2.87], "Se": [2.4, 2.66]}}, {"hop": "climbed", "top_eV": 0.61, "images_height_A": [1.29, 1.33, 1.45, 1.79, 2.01], "images_eV": [0.0, 0.16, 0.59, 0.61, 0.55], "images_cell_moment_muB": [1.0, 1.0, 1.0, 1.0, 1.0]}, {"minimum_eV": 0.55, "height_A": 2.01, "nearest_neighbours_A": {"O": [2.2], "Se": [2.27, 2.52, 2.75], "Mo": [2.44, 3.11]}}, {"hop": "climbed", "top_eV": 0.74, "images_height_A": [2.01, 2.19, 2.26, 2.05, 1.6, 1.3], "images_eV": [0.55, 0.61, 0.62, 0.74, 0.21, -0.24], "images_cell_moment_muB": [1.0, 1.0, 1.0, 1.0, 1.0, 1.0]}, {"minimum_eV": -0.24, "height_A": 1.3, "nearest_neighbours_A": {"Mo": [2.23, 2.8, 2.8], "Se": [2.34, 2.34, 2.73]}}, {"hop": "climbed", "top_eV": 1.35, "images_height_A": [1.3, 1.07, 0.76, 0.32, 0.03], "images_eV": [-0.24, 0.19, 1.35, 0.62, 0.17], "images_cell_moment_muB": [1.0, 1.0, 1.0, 1.0, 1.0]}, {"minimum_eV": 0.17, "height_A": 0.03, "nearest_neighbours_A": {"Mo": [2.38, 2.7, 2.74], "Se": [2.39, 2.39, 2.51, 2.55]}}, {"hop": "climbed", "top_eV": 1.17, "images_height_A": [0.03, -0.41, -1.23], "images_eV": [0.17, 1.17, -0.03], "images_cell_moment_muB": [1.0, 1.0, 1.0]}, {"minimum_eV": -0.07, "height_A": -1.29, "nearest_neighbours_A": {"Mo": [2.23, 2.81, 2.81], "Se": [2.34, 2.34, 2.72]}}, {"hop": "climbed", "top_eV": 0.71, "images_height_A": [-1.29, -1.55, -1.47, -2.23, -2.71], "images_eV": [-0.07, 0.27, 0.15, 0.71, 0.32], "images_cell_moment_muB": [1.0, 1.0, 1.0, 1.0, 1.0]}, {"minimum_eV": 0.32, "height_A": -2.71, "nearest_neighbours_A": {"Se": [2.33, 2.34, 2.34], "Mo": [2.71]}}], "crosses_this_far_from_the_axis_A": 2.9, "higher_paths_tops_eV": [1.41, 1.94]}, "structures": {"about": "Cartesian positions in Å, from r²SCAN+rVV10, of the guest and of 24 of the sheet's atoms about its way.", "cell": [[14.866, 8.583, 0.0], [-14.866, 8.583, 0.0], [0.0, 0.0, 17.0]], "empty": ["Mo 3.28 -1.89 -0.03", "Mo 1.55 0.89 -0.09", "Se 3.20 0.01 1.62", "Se 3.30 0.01 -1.68", "Mo -1.55 0.89 -0.10", "O 0.00 0.00 0.93", "Se 0.00 0.00 -1.90", "Se -1.61 2.77 1.62", "Se -1.66 2.85 -1.68", "Se 1.61 2.77 1.62", "Se 1.66 2.85 -1.68", "Mo -1.63 -4.75 0.00", "Se 0.00 -5.70 1.67", "Se 0.00 -5.73 -1.65", "Mo -3.28 -1.90 -0.03", "Se -1.59 -2.78 1.62", "Se -1.64 -2.86 -1.68", "Mo 1.63 -4.75 0.00", "Mo 0.00 -1.78 -0.10", "Se 1.59 -2.78 1.62", "Se 1.64 -2.86 -1.68", "Se -4.92 -2.84 1.66", "Se -3.20 0.01 1.62", "Se -3.30 0.01 -1.68"], "landing_from_above": ["Ir -0.92 -1.05 1.36", "Mo 3.30 -1.94 -0.07", "Mo 1.58 1.02 0.00", "Se 3.21 -0.03 1.61", "Se 3.25 0.04 -1.66", "Mo -1.56 1.20 0.11", "O 0.00 0.67 1.31", "Se -0.01 -0.02 -1.65", "Se -1.64 3.05 1.74", "Se -1.67 2.91 -1.70", "Se 1.65 2.93 1.64", "Se 1.65 2.87 -1.68", "Mo -1.66 -4.83 0.02", "Se 0.06 -5.76 1.60", "Se -0.02 -5.74 -1.70", "Mo -3.37 -1.99 0.22", "Se -1.91 -3.15 1.98", "Se -1.75 -2.92 -1.61", "Mo 1.71 -4.82 -0.10", "Mo 0.18 -2.16 -0.24", "Se 1.71 -2.95 1.57", "Se 1.84 -2.99 -1.91", "Se -5.08 -2.92 1.78", "Se -3.29 0.08 1.80", "Se -3.22 -0.02 -1.45"], "landing_from_below": ["Ir 0.00 -1.96 -2.90", "Mo 3.31 -1.87 -0.05", "Mo 1.57 0.88 -0.12", "Se 3.19 0.01 1.61", "Se 3.33 0.03 -1.71", "Mo -1.57 0.88 -0.12", "O 0.00 -0.05 0.82", "Se 0.00 0.23 -2.11", "Se -1.60 2.75 1.62", "Se -1.68 2.87 -1.68", "Se 1.60 2.75 1.62", "Se 1.68 2.87 -1.68", "Mo -1.64 -4.77 -0.02", "Se 0.00 -5.69 1.65", "Se 0.00 -5.74 -1.67", "Mo -3.31 -1.87 -0.05", "Se -1.56 -2.75 1.54", "Se -1.83 -2.94 -1.81", "Mo 1.64 -4.77 -0.02", "Mo 0.00 -1.80 -0.20", "Se 1.56 -2.75 1.54", "Se 1.82 -2.94 -1.81", "Se -4.91 -2.84 1.67", "Se -3.19 0.01 1.61", "Se -3.33 0.03 -1.71"], "deepest_minimum": ["Ir 0.00 -3.08 1.48", "Mo 3.38 -1.90 0.08", "Mo 1.57 0.98 -0.18", "Se 3.20 0.08 1.60", "Se 3.31 -0.05 -1.69", "Mo -1.57 0.98 -0.18", "O 0.00 0.19 0.85", "Se 0.00 0.15 -2.06", "Se -1.61 2.83 1.54", "Se -1.68 2.90 -1.79", "Se 1.61 2.83 1.54", "Se 1.68 2.90 -1.79", "Mo -1.84 -4.81 0.28", "Se 0.00 -5.79 1.85", "Se 0.00 -5.60 -1.36", "Mo -3.38 -1.90 0.08", "Se -2.25 -3.00 2.11", "Se -1.67 -2.88 -1.47", "Mo 1.84 -4.81 0.28", "Mo 0.00 -1.53 -0.12", "Se 2.25 -3.00 2.11", "Se 1.67 -2.88 -1.47", "Se -5.11 -2.87 1.67", "Se -3.20 0.08 1.60", "Se -3.31 -0.05 -1.69"], "top_of_the_path": ["Ir -0.11 -3.22 0.91", "Mo 3.45 -2.00 -0.09", "Mo 1.56 1.21 -0.20", "Se 3.15 0.03 1.47", "Se 3.26 0.01 -1.73", "Mo -1.54 1.02 -0.12", "O 0.05 0.29 0.84", "Se 0.01 0.19 -2.03", "Se -1.59 2.86 1.58", "Se -1.67 2.92 -1.74", "Se 1.62 2.92 1.60", "Se 1.67 3.05 -1.84", "Mo -1.98 -4.94 0.23", "Se -0.04 -5.69 1.80", "Se -0.07 -5.65 -1.46", "Mo -3.48 -1.94 0.21", "Se -2.18 -3.08 2.12", "Se -1.54 -2.85 -1.08", "Mo 1.85 -4.81 0.09", "Mo 0.75 -1.34 -0.20", "Se 2.04 -2.89 1.89", "Se 1.86 -2.99 -1.76", "Se -5.16 -2.93 1.77", "Se -3.16 0.07 1.66", "Se -3.26 -0.09 -1.60"]}, "run_times": ["relaxation with r²SCAN+rVV10 in our DFT code (3 atoms): 7 s on 8 vCPUs (AMD EPYC).", "starting structures, relaxed by the learned potential PET-MAD-S 1.6 (81 atoms): 52 s on 4 vCPUs (AMD EPYC).", "r²SCAN+rVV10 relaxations in our DFT code, with searches for lower electronic states, 26 runs (81 to 82 atoms): 172 to 1,316 s each on 16 vCPUs (AMD EPYC, Intel Xeon).", "a search for resting places and paths, by the learned potential PET-MAD-S 1.6 (82 atoms): 1,994 s on 8 vCPUs (Intel Xeon).", "r²SCAN+rVV10 climbing elastic band in our DFT code, with a search for lower electronic states at its top, 14 runs (82 atoms): 1,891 to 3,771 s each on 16 vCPUs (AMD EPYC, Intel Xeon).", "single points in our DFT code, with searches for lower electronic states, by r²SCAN+rVV10, rev-vdW-DF2, RPBE, 6 runs (1 to 82 atoms): 139 to 2,473 s each on 16 vCPUs (AMD EPYC, Intel Xeon).", "HSE06+rVV10 single point in our DFT code, started from r²SCAN+rVV10's, with searches for lower electronic states (82 atoms): 97 s on one H100.", "HSE06+rVV10 single point in our DFT code, started from r²SCAN+rVV10's, with searches for lower electronic states, 5 runs (1 to 82 atoms): 32 to 92 s each on one H200.", "single points in our DFT code, with searches for lower electronic states, by r²SCAN+rVV10 (81 atoms): 1,107 s on 16 vCPUs (AMD EPYC).", "r²SCAN+rVV10 relaxation of the solid metal in our DFT code (1 atoms): 9 s on 8 vCPUs (AMD EPYC)."]}